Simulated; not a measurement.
{"formula": "TlCrWO6", "space_group": "P312", "property": "Bader charges", "method": {"name": "r²SCAN+U (U = 1 eV on Cr and 3 eV on W), with Bader's analysis of the density", "program": "our DFT code", "known_error": "In our tests on over 100 crystals, our DFT code's and VASP's mean charges of an element differed by 0.01 e in the median, and by about 0.3 e at most, in perchlorates, where our DFT code's match a calculation with all the electrons."}, "notes": ["A Bader charge is not an oxidation state: in a salt it's usually smaller, and in an alloy it also counts how the atoms share the space.", "Our own script averages the atoms' charges, and gives any maximum of the density on a bond between two like atoms of a non-metal or metalloid to those atoms.", "The values leave out spin–orbit coupling.", "The remaining notes are on the crystal's structure and ground state.", "In our tests on oxides, the gap in r²SCAN with a U missed measured ones by 0.5 eV on average, and was about as often too wide as too narrow.", "r²SCAN+U can choose the wrong magnetic order, or give one to a crystal that really has none."], "values": {"mean_charges_e": {"Tl": 1.78, "Cr": 1.89, "W": 3.21, "O": -1.15}, "mean_basin_volumes_Å3": {"Tl": 15.4, "Cr": 7.6, "W": 8.5, "O": 12.7}}, "structure": {"cell": {"a": 5.12, "c": 4.734}, "sites": [["Tl", "1a", 0, 0, 0], ["Cr", "1d", "1/3", "2/3", 0.5], ["W", "1f", "2/3", "1/3", 0.5], ["O", "6l", 0.3668, 0.0088, 0.7228]], "relaxed_in": "r²SCAN+U (U = 1 eV on Cr and 3 eV on W)", "starting_structure": "a calculated one from the Alexandria database"}, "ground_state": {"method": "r²SCAN+U", "program": "our DFT code", "energy_above_hull_meV_per_atom": 31, "magnetic_order": "antiferromagnetic"}, "run_times": {"this_property": ["Our DFT code, r²SCAN+U single point with Bader charges (18 atoms, 256 k-points, spin-polarised): 28 s on 16 vCPUs (Intel Xeon)."]}}